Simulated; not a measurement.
{"defect": "interstitial O", "place": "0.1 Å into the amorphous SiO₂ from interface 2, monoclinic HfO₂(001) over amorphous SiO₂", "stack": "monoclinic HfO₂(001) on amorphous SiO₂", "series": ["interstitial O in a stack of monoclinic HfO₂(001) on amorphous SiO₂, by its depth at interface 2, monoclinic HfO₂(001) over amorphous SiO₂"], "model": "The clean cell has 267 atoms and is 11.5 × 11.6 Å in the plane. It repeats 13 Å of monoclinic HfO₂ and 14 Å of amorphous SiO₂, with no vacuum. The periodic stack has 13 Å of monoclinic HfO₂(001), at its own lattice, and 14 Å of amorphous SiO₂, with two abrupt interfaces and no hydrogen. The glass was melted and quenched between the crystal's faces, with springs to keep the crystal whole, on the learned potential NEP89, and then annealed on the learned potential PET-MAD, while a restraint kept the layers from polarising along the normal. This one was chosen from 8 that r²SCAN relaxed, by their energies, gaps, built-in fields and odd coordinations. r²SCAN aged it by keeping whichever of 377 local disturbances lowered it, and relaxed its atoms and its period. It is one model of many possible local structures.", "method": "Plane-wave PAW DFT in our DFT code, with waves that fade out about a cutoff of 510 eV and end at 561, the one k-point (¼, ¼, ¼) and 0.01 eV of Gaussian smearing. The meta-GGA r²SCAN and the screened hybrid HSE06 each relaxed all the atoms, at a fixed lattice. The learned potential PET-MAD, which knows no charge, relaxed 76 starts near this site and proposed 22 forms. Rough neutral single points, and then the relaxed states' orbitals, suggested which charges could be stable with the Fermi level between about -0.6 and 6.9 eV on HSE06's scale below. No charge past ±4 was tried, nor past ±2 in a cell that differs from the clean one only by an O atom or an added H. r²SCAN relaxed the likeliest forms, and some that were built by rule, with the charge +2, +1, 0, −1 or −2. In each charge that it held, it also relaxed any new form among the lowest two that another learned potential found from those forms and 32 or more distortions. That search had two rounds, whose starts and forms are counted together, repeats included. The second had more and other distortions, and handed up to twice as many forms to r²SCAN. HSE06 relaxed the lowest of them and further starts, with the charge +1, 0, −1 or −2. Each charge's lowest state was then solved again, in every functional, with a free spin and a search for lower electronic states. A charge counts only if it stays at the defect. Its periodic images are removed by this study's own solution of Komsa and Pasquarello's model, with a Gaussian charge and a fitted dipole between layers of calculated permittivity, lined up at the far atoms. As a check, HSE06 relaxed each state again in a cell of twice the area, without that search. A layer's band edges are calculated apart, in the same functional on a k-mesh, and lined up by the potential at its inner atoms. They are the bulk material's, and lack a thin layer's confinement, though a monolayer's are those of the lone sheet. A crystal's have r²SCAN's shift from spin–orbit coupling, which nothing else has, and a glass's lie in the tails of its bands. No energy has vibrations or temperature.", "known_errors": "Against 10 measured levels of dangling bonds at Si and SiC under SiO₂, HSE06 was 0.58 eV off on average (28% of the gap). That failed our check, as it did no better between like cases than predicting no change. On Si its +1/0 levels were on average 0.31 eV too low (28%), and its 0/−1 levels 0.13 eV too high (12%). On SiC those of a C adatom over a second-layer C, which may not be the measured centre, were 2.01 eV too high (62%). Against 46 measured levels of main-group defects in bulk crystals, placed in the middle of such stacks' channels, HSE06 gave a value for 43, and was 0.13 eV off on average (7% of the gap). That missed our marks, but beat predicting no change between like cases. Against 24 measured levels of transition metals placed likewise, HSE06 was 0.18 eV off on average (13% of the gap). That passed our check. Against 9 measured levels in insulators, which are less surely assigned, HSE06 gave a value for 7, and was 0.54 eV off on average (8% of the insulator's calculated gap), mostly too low. That missed our marks, but beat predicting no change between like cases. Against 36 measured valence offsets at insulators, HSE06 was 0.73 eV off on average (36% of their size), mostly too low. That missed our marks, but beat predicting no change between like cases. HSE06's isotropic hyperfine couplings were a median of 22% from 9 measured ones. That missed our marks, but beat predicting no change between like cases. This stack's HSE06 barrier for holes from monoclinic HfO₂ into amorphous SiO₂, as a mean over its interfaces, is 0.44 eV (43%) under the median of 2 laboratories' measurements. A 4×4 k-mesh moved r²SCAN's formation energies of seven defects by up to 0.03 eV (about 1%) in a stack on Si that is 12 Å wide, and a Si vacancy's by 0.18 eV (about 5%) in one of 11 Å. The search for forms had one round unless the method says two, and it can miss a lower one, above all in a glass. After one round, a harder search put some charge over 0.1 eV lower in r²SCAN in 18 of 70 random defects, by 0.55 eV on average (19% of those formation energies) and up to 1.3. After two, a third round did so in 8 of 50 others, by 0.47 eV on average (23% of those formation energies) and up to 1.0. A state with fewer than two unpaired electrons had our DFT code's light search for lower electronic states, and its standard one lowered none of 180 such states. In 139 defects, VASP's r²SCAN levels on the same structures differed by 0.02 eV on average (0.8% of the first layer's HSE06 gap).", "notes": ["In HSE06 these atoms have left their sites in the clean stack, by up to 1.6 Å: in charge −2, Si159. The energies and levels of such a charge include that rearrangement.", "In HSE06's charge 0 the added atom has displaced one of the stack's own, which leaves O229 as the interstitial. ", "In HSE06's charge −1 and −2 the added atom has pushed one of the stack's own over 2 Å away. The place given is the added atom's, and the trap may lie several Å from it.", "The defect may have further levels in its own layer's wider gap, since a charge whose orbital lies in the bands of monoclinic HfO₂ can't be kept on it here.", "In charge −1 it lies 1.9 Å into the amorphous SiO₂ from interface 2, monoclinic HfO₂(001) over amorphous SiO₂.", "In charge −2 it lies 1.9 Å into the amorphous SiO₂ from interface 2, monoclinic HfO₂(001) over amorphous SiO₂."], "conventions": "Edges, levels and orbitals count from each functional's own valence edge of monoclinic HfO₂, where that layer comes nearest to the defect. A formation energy has the Fermi level there, and exchanges atoms with O₂ molecules. Atoms keep their numbers in the clean stack. The near atoms' places count from the defect's centre, with z across the layers. Each is at its periodic image nearest that, so a bond may cross the cell's edge. An IAO charge is an atom's charge in our DFT code's intrinsic atomic orbitals. A distortion includes any shift of whole layers against each other, which so small a cell can exaggerate.", "band_edges_eV": {"HSE06": {"monoclinic HfO₂": {"valence": 0.0, "conduction": 5.68}, "amorphous SiO₂": {"valence": -0.61, "conduction": 6.86}}, "HISS": {"monoclinic HfO₂": {"valence": 0.0, "conduction": 6.51}, "amorphous SiO₂": {"valence": -0.67, "conduction": 7.87}}, "TASK": {"monoclinic HfO₂": {"valence": 0.0, "conduction": 5.51}, "amorphous SiO₂": {"valence": -0.54, "conduction": 7.96}}, "r²SCAN": {"monoclinic HfO₂": {"valence": 0.0, "conduction": 4.58}, "amorphous SiO₂": {"valence": -0.5, "conduction": 5.86}}, "G₀W₀ from HSE06, in the bulk crystal, on HSE06's scale, with no like correction to the defect's levels": {"known_error": "G₀W₀'s edges aren't shown to be better than the hybrids'. It has no vertex terms or vibrations, its gap of Si is 1.41 eV, or 26% over the 1.12 measured at room temperature, and a start from r²SCAN made seven crystals' gaps 6 to 15% narrower.", "monoclinic HfO₂": {"valence": -0.84, "conduction": 5.76}}}, "lowest held charges as the Fermi level rises through the gap of monoclinic HfO₂": {"HSE06": ["0", "−2"], "HISS": ["0", "−2"], "TASK": ["0", "−2"], "r²SCAN": ["0", "−2"]}, "charge_transition_levels": [{"charges": "0/−1", "eV": {"HSE06": 2.25, "HISS": 2.71, "TASK": 1.04, "r²SCAN": 1.36}, "against monoclinic HfO₂": {"in the gap": ["HSE06", "HISS", "TASK", "r²SCAN"]}, "in_HSE06": {"both_charges_can_be_the_lowest": false, "mass_weighted_distortion_angstrom_root_u": 7.5, "note": "The two charges differ in their bonds, so the distortion and any relaxation energy include that rebonding, which may have a barrier.", "from the edges of monoclinic HfO₂, eV": {"over_valence": 2.25, "under_conduction": 3.43}, "from the edges of amorphous SiO₂, eV": {"over_valence": 2.86, "under_conduction": 4.61}, "at the fixed atoms of charge −1": {"vertical_level_eV": 0.41, "relaxation_energy_eV": 1.84}, "eV in a cell of twice the area": 2.25}}, {"charges": "0/−2", "eV": {"HSE06": 1.23, "HISS": 1.75, "TASK": 0.31, "r²SCAN": 0.39}, "against monoclinic HfO₂": {"in the gap": ["HSE06", "HISS", "TASK", "r²SCAN"]}, "in_HSE06": {"both_charges_can_be_the_lowest": true, "mass_weighted_distortion_angstrom_root_u": 14.9, "note": "The two charges differ in their bonds, so the distortion and any relaxation energy include that rebonding, which may have a barrier.", "from the edges of monoclinic HfO₂, eV": {"over_valence": 1.23, "under_conduction": 4.45}, "from the edges of amorphous SiO₂, eV": {"over_valence": 1.84, "under_conduction": 5.63}, "eV in a cell of twice the area": 1.21}}, {"charges": "−1/−2", "eV": {"HSE06": 0.21, "HISS": 0.79, "TASK": -0.41, "r²SCAN": -0.57}, "against monoclinic HfO₂": {"in the gap": ["HSE06", "HISS"], "under the valence edge": ["TASK", "r²SCAN"]}, "in_HSE06": {"both_charges_can_be_the_lowest": false, "mass_weighted_distortion_angstrom_root_u": 12.3, "note": "The two charges differ in their bonds, so the distortion and any relaxation energy include that rebonding, which may have a barrier.", "from the edges of monoclinic HfO₂, eV": {"over_valence": 0.21, "under_conduction": 5.47}, "from the edges of amorphous SiO₂, eV": {"over_valence": 0.82, "under_conduction": 6.66}, "at the fixed atoms of charge −1": {"vertical_level_eV": 5.0, "relaxation_energy_eV": 4.8}, "eV in a cell of twice the area": 0.17}}], "U = E(q+1) + E(q−1) − 2E(q), in eV, by q": {"−1": {"HSE06": -2.04, "HISS": -1.91, "TASK": -1.45, "r²SCAN": -1.92}}, "charge_states": [{"charge": "0", "formation_energy_eV": {"HSE06": 1.68, "HISS": 1.68, "r²SCAN": 1.51}, "in_HSE06": {"net_spin_moment_mu_B": 0, "atoms": [{"atom": "O268", "bonds_angstrom": {"Si172": 1.597, "Si181": 1.612}, "bond_angles_degrees": [130.9], "iao_charge": -0.9}, {"atom": "Si172", "bonds_angstrom": {"O139": 1.575, "O230": 1.593, "O268": 1.597, "O193": 1.715}, "bond_angles_degrees": [97.2, 104.5, 107.8, 112.8, 114.7, 117.5], "iao_charge": 1.78, "iao_charge_in_the_clean_stack": 1.74}, {"atom": "O229", "bonds_angstrom": {"O193": 1.463, "Hf2": 2.061}, "bond_angles_degrees": [84.3], "iao_charge": -0.43, "iao_charge_in_the_clean_stack": -0.91}, {"atom": "Si181", "bonds_angstrom": {"O262": 1.581, "O268": 1.612, "O238": 1.613, "O251": 1.646}, "bond_angles_degrees": [106.3, 107.4, 108.7, 109.1, 110.7, 114.2], "iao_charge": 1.82, "iao_charge_in_the_clean_stack": 1.82}], "new_bonds_angstrom": {"Hf2–O229": 2.06, "Si172–O268": 1.6, "Si181–O268": 1.61, "O193–O229": 1.46}, "broken_bonds_angstrom": {"Si172–O229": 2.47, "Si181–O229": 2.93}, "largest_move_of_a_host_atom_angstrom": {"within 5 Å": 2.63, "beyond": 0.14}, "included_correction_for_periodic_images_eV": 0.0, "near_atoms_angstrom": {"O268": [0.0, 0.0, 0.0], "Si172": [-1.06, 0.81, 0.88], "Si181": [0.96, -1.24, 0.38], "O262": [2.37, -1.03, -0.31], "O193": [-1.16, -0.07, 2.35], "O238": [0.34, -2.59, -0.24], "O139": [-0.58, 2.27, 1.22], "O230": [-2.58, 0.63, 0.42], "O251": [1.14, -1.48, 2.0], "O229": [-1.56, -1.39, 1.87], "O137": [1.81, 1.17, 2.15], "O150": [-2.61, 0.68, -2.16], "O144": [1.96, 2.86, -0.09], "Hf10": [0.81, 0.01, 3.53], "Si180": [1.99, 2.65, 1.51], "Si182": [-3.46, 1.11, -0.83], "Si188": [3.85, -0.46, -0.13], "Hf2": [-3.15, -1.16, 3.17]}}, "change of HSE06's formation energy in a cell of twice the area, eV": 0.0, "higher_forms_without_the_electronic_search": {"HSE06": [{"eV_higher": 0.45, "net_spin_moment_mu_B": 2, "new_bonds_angstrom": {"Hf2–O229": 2.16, "Si172–O268": 1.61, "Si181–O268": 1.61}, "broken_bonds_angstrom": {"Si172–O229": 3.32, "Si181–O229": 4.18}}], "r²SCAN": [{"eV_higher": 0.25, "net_spin_moment_mu_B": 2, "new_bonds_angstrom": {"Hf2–O229": 2.14, "Si172–O268": 1.61, "Si181–O268": 1.61}, "broken_bonds_angstrom": {"Si172–O229": 3.28, "Si181–O229": 4.14}}, {"eV_higher": 0.77, "net_spin_moment_mu_B": 0, "new_bonds_angstrom": {"Si172–O268": 1.64, "O229–O268": 1.48}, "broken_bonds_angstrom": {"Hf5–O239": 3.06, "Si172–O229": 2.48}}, {"eV_higher": 0.81, "net_spin_moment_mu_B": 0, "new_bonds_angstrom": {"Si181–O268": 1.64, "O229–O268": 1.46}, "broken_bonds_angstrom": {"Si181–O229": 2.44}}, {"eV_higher": 0.96, "net_spin_moment_mu_B": 0, "new_bonds_angstrom": {"Si181–O268": 1.63, "O262–O268": 1.51}}, {"eV_higher": 1.12, "net_spin_moment_mu_B": 2}]}}, {"charge": "−1", "formation_energy_eV": {"HSE06": 3.93, "HISS": 4.39, "r²SCAN": 2.87}, "in_HSE06": {"net_spin_moment_mu_B": 1, "atoms": [{"atom": "O268", "bonds_angstrom": {"Si181": 1.607, "Si172": 1.613}, "bond_angles_degrees": [128.0], "iao_charge": -0.91}, {"atom": "O229", "bonds_angstrom": {"Hf2": 2.017}, "iao_charge": -0.48, "iao_charge_in_the_clean_stack": -0.91}, {"atom": "Si172", "bonds_angstrom": {"O139": 1.598, "O268": 1.613, "O230": 1.616, "O193": 1.637}, "bond_angles_degrees": [101.0, 107.5, 109.5, 112.6, 112.7, 113.3], "iao_charge": 1.75, "iao_charge_in_the_clean_stack": 1.74}, {"atom": "Si181", "bonds_angstrom": {"O262": 1.584, "O268": 1.607, "O238": 1.615, "O251": 1.644}, "bond_angles_degrees": [105.9, 106.8, 108.5, 109.9, 111.6, 113.7], "iao_charge": 1.81, "iao_charge_in_the_clean_stack": 1.82}], "new_bonds_angstrom": {"Hf2–O229": 2.02, "Si172–O268": 1.61, "Si181–O268": 1.61}, "broken_bonds_angstrom": {"Si172–O229": 3.15, "Si181–O229": 3.61}, "largest_move_of_a_host_atom_angstrom": {"within 5 Å": 3.29, "beyond": 0.15}, "hirshfeld_spins": {"O229": 0.89}, "hyperfine_couplings_MHz": [{"atom": "O229", "isotope": "O-17", "isotropic": -32.9, "principal_values": [-302.2, 99.9, 103.5]}, {"atom": "Hf2", "isotope": "Hf-177", "isotropic": -32.9, "principal_values": [-34.4, -33.4, -31.0]}, {"atom": "O143", "isotope": "O-17", "isotropic": -12.5, "principal_values": [-30.9, -3.4, -3.2]}, {"atom": "O193", "isotope": "O-17", "isotropic": -9.1, "principal_values": [-17.9, -4.8, -4.6]}], "localised_orbitals": [{"eV": 1.05, "spin": "down", "filling": 1.0, "share_on_the_near_atoms": 0.82, "largest_shares": {"O229": 0.76}}, {"eV": 4.56, "spin": "down", "filling": 0.0, "share_on_the_near_atoms": 0.82, "largest_shares": {"O229": 0.77}}], "included_correction_for_periodic_images_eV": 0.05, "near_atoms_angstrom": {"O268": [-0.11, -0.06, 0.05], "Si181": [0.93, -1.23, 0.38], "Si172": [-1.11, 0.69, 1.07], "O262": [2.31, -0.95, -0.35], "O139": [-0.61, 2.19, 1.3], "O238": [0.37, -2.61, -0.26], "O193": [-1.14, -0.18, 2.46], "O251": [1.14, -1.51, 1.98], "O230": [-2.66, 0.61, 0.63], "O137": [1.79, 1.15, 2.16], "O150": [-2.57, 0.61, -2.0], "O144": [1.93, 2.83, -0.09], "O229": [-2.46, -2.15, 1.22], "Hf10": [0.73, 0.0, 3.52], "Si180": [1.95, 2.64, 1.51], "Si182": [-3.45, 1.07, -0.7], "Si188": [3.81, -0.45, -0.14], "Hf2": [-3.04, -1.23, 2.92]}}, "change of HSE06's formation energy in a cell of twice the area, eV": 0.0, "higher_forms_without_the_electronic_search": {"HSE06": [{"eV_higher": 0.05, "net_spin_moment_mu_B": 1, "new_bonds_angstrom": {"Hf2–O230": 2.14, "Hf7–O230": 2.09, "Si172–O268": 1.64, "Si181–O268": 1.59, "Si182–O229": 1.6}, "broken_bonds_angstrom": {"Si172–O230": 2.31, "Si181–O229": 3.8, "Si182–O230": 3.21}}], "r²SCAN": [{"eV_higher": 0.49, "net_spin_moment_mu_B": 1, "new_bonds_angstrom": {"Hf2–O229": 2.39, "Si172–O268": 1.63, "Si181–O268": 1.59, "Si182–O229": 1.73}, "broken_bonds_angstrom": {"Si181–O229": 4.17}}, {"eV_higher": 1.51, "net_spin_moment_mu_B": 1, "new_bonds_angstrom": {"Hf10–O268": 2.36, "Si172–O268": 1.82, "Si181–O268": 1.79}, "broken_bonds_angstrom": {"Hf4–O101": 3.03}}, {"eV_higher": 1.65, "net_spin_moment_mu_B": 1, "new_bonds_angstrom": {"Si158–O268": 1.73}}]}}, {"charge": "−2", "formation_energy_eV": {"HSE06": 4.14, "HISS": 5.18, "r²SCAN": 2.3}, "in_HSE06": {"net_spin_moment_mu_B": 0, "atoms": [{"atom": "O268", "bonds_angstrom": {"Si172": 1.614, "Si181": 1.624}, "bond_angles_degrees": [126.0], "iao_charge": -0.91}, {"atom": "Si159", "bonds_angstrom": {"O229": 1.59, "O214": 1.61, "O238": 1.616, "O223": 1.661}, "bond_angles_degrees": [103.8, 106.0, 106.9, 109.1, 114.7, 116.1], "iao_charge": 1.77, "iao_charge_in_the_clean_stack": 1.8}, {"atom": "O239", "bonds_angstrom": {"Si187": 1.592, "Hf5": 2.063}, "bond_angles_degrees": [98.4], "iao_charge": -0.88, "iao_charge_in_the_clean_stack": -0.89}, {"atom": "Si172", "bonds_angstrom": {"O139": 1.599, "O268": 1.614, "O230": 1.628, "O193": 1.637}, "bond_angles_degrees": [97.8, 108.1, 108.5, 113.6, 114.1, 114.2], "iao_charge": 1.75, "iao_charge_in_the_clean_stack": 1.74}, {"atom": "O229", "bonds_angstrom": {"Si159": 1.59, "Hf2": 2.021}, "bond_angles_degrees": [135.2], "iao_charge": -0.87, "iao_charge_in_the_clean_stack": -0.91}, {"atom": "Si181", "bonds_angstrom": {"O262": 1.597, "O238": 1.612, "O268": 1.624, "O251": 1.64}, "bond_angles_degrees": [105.7, 108.1, 109.6, 110.2, 111.0, 112.2], "iao_charge": 1.8, "iao_charge_in_the_clean_stack": 1.82}], "new_bonds_angstrom": {"Hf2–O229": 2.02, "Si159–O229": 1.59, "Si172–O268": 1.61, "Si181–O268": 1.62}, "broken_bonds_angstrom": {"Si159–O239": 3.33, "Si172–O229": 3.3, "Si181–O229": 3.49}, "largest_move_of_a_host_atom_angstrom": {"within 5 Å": 3.23, "beyond": 0.35}, "included_correction_for_periodic_images_eV": 0.18, "near_atoms_angstrom": {"O268": [0.06, 0.08, 0.03], "Si181": [0.9, -1.28, 0.33], "Si172": [-1.01, 0.77, 1.02], "O238": [-0.01, -2.49, -0.2], "O193": [-1.09, -0.13, 2.39], "O262": [2.3, -1.23, -0.44], "O139": [-0.58, 2.29, 1.25], "O230": [-2.56, 0.58, 0.54], "O251": [1.16, -1.5, 1.93], "O137": [1.73, 1.2, 2.15], "O150": [-2.59, 0.64, -2.07], "O229": [-2.37, -2.23, 1.07], "Si159": [-1.17, -3.19, 0.68], "O144": [1.77, 3.03, -0.04], "Hf10": [0.74, -0.05, 3.49], "Si180": [1.85, 2.7, 1.54], "Si182": [-3.44, 1.04, -0.72], "Si188": [3.77, -0.61, -0.15], "Hf2": [-2.96, -1.28, 2.76], "O223": [-0.53, -3.65, 2.14], "Hf5": [1.38, -3.47, 2.96], "O214": [-1.57, -4.54, -0.1], "O239": [1.84, -4.49, 1.23], "Si187": [3.43, -4.51, 1.39]}}, "change of HSE06's formation energy in a cell of twice the area, eV": -0.03, "higher_forms_without_the_electronic_search": {"r²SCAN": [{"eV_higher": 1.8, "net_spin_moment_mu_B": 0, "new_bonds_angstrom": {"Hf2–O230": 2.13, "Hf7–O230": 2.06, "Si172–O268": 1.73, "Si181–O268": 1.57, "Si182–O229": 1.59}, "broken_bonds_angstrom": {"Si181–O229": 3.61, "Si182–O230": 3.14}}, {"eV_higher": 2.06, "net_spin_moment_mu_B": 0, "new_bonds_angstrom": {"Hf2–O229": 1.89, "Hf2–O230": 2.61, "Hf6–O229": 2.11, "Si172–O268": 1.62, "Si181–O268": 1.62}, "broken_bonds_angstrom": {"Hf2–O102": 3.2, "Hf2–O119": 2.86, "Hf5–O239": 3.24, "Si172–O229": 3.95, "Si181–O229": 3.83}}, {"eV_higher": 3.8, "net_spin_moment_mu_B": 0, "new_bonds_angstrom": {"Hf2–O230": 2.64, "Hf10–O268": 2.12, "Si172–O268": 1.73, "Si181–O268": 1.78}, "broken_bonds_angstrom": {"Hf4–O101": 3.12}}, {"eV_higher": 5.57, "net_spin_moment_mu_B": 0, "new_bonds_angstrom": {"Si158–O268": 1.68, "Si175–O268": 1.75}}]}}], "to_add_to_HSE06's_formation_energies_eV": {"with O from amorphous SiO₂ that is in equilibrium with the element Si": 4.29}, "charges_tried_and_not_held": {"HSE06": {"+1": "the charge or a change of bonds went elsewhere in the stack"}, "r²SCAN": {"+2": "the charge or a change of bonds went elsewhere in the stack", "+1": "a hole lay in the stack's own filled states, wholly or in part"}}, "agreement_of_the_functionals": {"formation_energies_of_one_sign": "3 of 3"}, "run_times": ["r²SCAN relaxation in our DFT code, 15 runs (267 to 268 atoms): 128 to 2,245 s each on 16 vCPUs (AMD EPYC, Intel Xeon, Intel Xeon 6975P-C).", "search of the defect's forms with the learned potential PET-MAD, 2 runs (268 atoms): 403 to 644 s each on 16 vCPUs (Intel Xeon).", "r²SCAN single point with a search for lower states in our DFT code (267 atoms): 174 s on 32 vCPUs (AMD EPYC).", "r²SCAN rough single points on the proposed forms in our DFT code, 4 runs (268 atoms): 165 to 290 s each on 16 vCPUs (AMD EPYC, AMD EPYC 9755).", "relaxations with a learned potential, and not DFT, 6 runs (268 atoms): 7 to 16 s each on one shared H100.", "r²SCAN relaxation in our DFT code, 21 runs (267 to 268 atoms): 15 to 71 s each on one H100.", "r²SCAN single point with a search for lower states in our DFT code, 4 runs (268 atoms): 18 to 30 s each on one H100.", "HSE06 relaxation in our DFT code (267 atoms): 445 s on 32 vCPUs (AMD EPYC).", "HSE06 single point with a search for lower states in our DFT code (267 atoms): 61 s on one H200.", "HSE06 relaxation in our DFT code, 10 runs (268 to 535 atoms): 26 to 194 s each on one H100.", "HSE06 single point with a search for lower states in our DFT code, 5 runs (268 atoms): 64 to 301 s each on one H100.", "HISS single point with a search for lower states in our DFT code, 3 runs (268 atoms): 82 to 130 s each on one H100.", "HISS single point with a search for lower states in our DFT code (267 atoms): 89 s on one H200.", "TASK single point with a search for lower states in our DFT code, 3 runs (268 atoms): 19 to 24 s each on one H100.", "TASK single point with a search for lower states in our DFT code (267 atoms): 20 s on one H200."]}